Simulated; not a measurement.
{"formula": "K3U4O12", "space_group": "R-3m", "property": "refractive index and optical absorption", "method": {"name": "r²SCAN+U by independent particles, moved to HSE06's gap, without excitons, local fields, phonons or spin–orbit coupling", "program": "dft", "known_error": "We have no test on magnets, and in our tests on 54 other crystals with direct gaps over 1.2 eV, it missed the refractive index measured below the gap by 3% on average."}, "notes": ["In a magnet one shift for all transitions is crude, and those within an ion's own shell, which colour many such crystals, are missing. With uranium, spin–orbit coupling could lower the edge by anything from almost nothing to about 1.2 eV, and no value from this spectrum is corrected for that. If p, d or f levels of uranium form a band edge, spin–orbit coupling mixes them, which can brighten a weak or forbidden transition, though not one that parity forbids, and can shrink the spread between polarisations. r²SCAN+U misplaces the f levels of uranium, so the transitions from or to them are unreliable.", "Spin–orbit coupling, which is left out, splits a partly filled f shell, and may change the gap and this spectrum markedly.", "The onsets share the error of HSE06's gap. We have no test on such magnets, and in our tests on four magnetic dioxides of actinides HSE06 missed the measured gap by 0.3 eV on average.", "The remaining notes are on the crystal's structure and ground state.", "The ground state's moments on uranium are the spins alone, without the orbital moments that spin–orbit coupling brings. The real moments on uranium, and their order, may be quite different, or they may vanish.", "In our tests on UO₂, CeO₂ and CeF₃, the gap in r²SCAN+U was about 1 to 3 eV too narrow (against the measured gaps in Chen and Kaltsoyannis, J. Phys. Chem. C 126, 11426, 2022; Lukens et al., Chemical Science, 2023; and Itoh et al., Journal of Luminescence, 2009).", "With spin–orbit coupling a gap in r²SCAN+U is usually too narrow, so it needn't be nearer the real one than the gap without.", "r²SCAN+U can choose the wrong magnetic order, or give one to a crystal that really has none.", "With a U, an order of the f orbitals can distort a crystal far more than it really does."], "caution": "Some of these results are doubtful; see the notes after them.", "values": {"refractive_index_at_long_wavelengths": 2.02, "electronic_permittivity": 4.09, "refractive_index_at_589_nm": 2.08, "birefringence_at_long_wavelengths": 0.003, "birefringence_at_589_nm": 0.004, "abbe_number": 24, "onset_of_direct_absorption_at_1_per_μm_eV": 4.49, "onset_above_band_gap_eV": 1.58, "onset_of_direct_absorption_at_10_per_μm_eV": 4.62, "direct_absorption_at_589_nm_per_μm": 0, "efficiency_of_an_ideal_solar_cell_0.5_μm_thick_by_direct_absorption_percent": 0.4}, "structure": {"cell": {"a": 12.066, "c": 7.417}, "sites": [["K", "9d", 0.5, 0, 0.5], ["U", "3a", 0, 0, 0], ["U", "9e", 0.5, 0, 0], ["O", "18g", 0.2557, 0, 0.5], ["O", "18h", 0.0829, 0.9171, 0.1559]], "relaxed_in": "r²SCAN+U (U = 1 eV on uranium)", "starting_structure": "a calculated one from the Alexandria database"}, "ground_state": {"method": "r²SCAN+U", "program": "dft", "energy_above_hull_meV_per_atom": 23, "magnetic_order": "antiferromagnetic"}, "notes_on_the_results": {"notes": ["Every transition is moved up by 1.45 eV, which makes the least direct gap 2.92 eV, as in HSE06. That is also its band gap.", "The transition across r²SCAN+U's least direct gap is forbidden or nearly so: its Kane energy 2|p|²/m is under 0.01 eV. The first transition at that point whose mean Kane energy is 1 eV or more lies 1.70 eV higher.", "Direct absorption that is under 1 per μm, but can still matter in a thick piece, begins at the least direct gap of 2.92 eV.", "Some polarisation reaches 1 per μm at 3.43 eV, but from 3.47 to 4.47 eV none does, and only at 4.55 eV do they all. By axis, it is first reached at 4.47 eV across c and 3.43 eV along c. In between, the strongest absorption falls back to 0.00 per μm, at 3.58 eV.", "Up to 10 eV, the mean ε₂, smoothed by 0.1 eV, has a peak of 7.6 at 7.3 eV.", "Sunlight (AM1.5G) offers 2.4 mA/cm² above the band gap of 2.92 eV, of which a film 500 nm thick on a mirror, with no reflection at its front, absorbs 0.2. With only the radiative loss of a perfect absorber with that gap, a film's efficiency would be 0.4%.", "A weaker band lies below the main absorption, and the onset at 1 per μm may be either's.", "The remaining notes are on the crystal's structure and ground state.", "The crystal's relaxation began in space group Im-3m with 19 atoms in the primitive cell, and didn't keep that symmetry.", "The ground state's band edges weren't searched for again with spin–orbit coupling, so its gap with that may be too wide."]}, "run_times": {"this_property": ["HSE06 single point with band energies, 2 runs (38 atoms, 3×3×3 k-mesh, bands at 3 k-points, spin-polarised): 4.2 to 9.8 min each on 32 vCPUs.", "PBEsol+U single point, 2 runs (38 atoms, 4 k-points, spin-polarised): 42 s each on 4 vCPUs (Intel Xeon).", "PBEsol+U search for the lowest filling of the orbitals (38 atoms, 4 k-points, spin-polarised, light settings): 1.8 min on 4 vCPUs (Intel Xeon).", "r²SCAN+U single point with independent-particle optics, 2 runs (38 atoms, 54 k-points, spin-polarised): 1.9 min (1 k-point for the optics, 146 empty bands) and 3.4 h (223 empty bands, k·p interpolation between the k-points) on 16 vCPUs (Intel Xeon).", "Together these used 62 vCPU-hours."]}}